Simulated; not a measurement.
{"formula": "Ti2Ir3In2", "space_group": "R-3m", "property": "electric field gradients and quadrupole couplings", "method": {"name": "r²SCAN", "program": "dft", "known_error": "These runs use's own PAW data, which differ from the ground state's."}, "notes": ["The gradients are for atoms at rest. Vzz is the tensor's principal value of largest size. A coupling is the size of eQVzz/h, for the isotope's tabulated quadrupole moment Q (Stone, IAEA, INDC(NDS)-0833, 2021). A site's number counts its element's sites in the structure's order.", "Spin–orbit coupling is left out, which can move the gradients at and beside Ir and In. In our tests it moved some heavy elements' by next to nothing, and Bi's in Bi₂Se₃ by over half."], "caution": "Some of these results are doubtful; see the notes after them.", "values": {"sites": {"Ti": {"Vzz_1e21_V_per_m2": 4.9, "asymmetry": 0.0, "isotope": "49Ti", "quadrupole_coupling_size_MHz": 29.3, "highest_NQR_line_MHz": 6.28}, "Ir1": {"Vzz_1e21_V_per_m2": 3.47, "asymmetry": 0.0, "Vzz_axis": "along c (towards a neighbouring In)", "isotope": "191Ir", "quadrupole_coupling_size_MHz": 68.4, "highest_NQR_line_MHz": 34.2}, "Ir2": {"Vzz_1e21_V_per_m2": 9.94, "asymmetry": 0.0, "Vzz_axis": "along c (along its bonds to In and Ti)", "isotope": "191Ir", "quadrupole_coupling_size_MHz": 196, "highest_NQR_line_MHz": 98.0}, "In": {"Vzz_1e21_V_per_m2": -6.26, "asymmetry": 0.0, "isotope": "115In", "quadrupole_coupling_size_MHz": 117, "highest_NQR_line_MHz": 19.5}}}, "structure": {"cell": {"a": 4.392, "c": 21.775}, "sites": [["Ti", "6c", 0, 0, 0.3795], ["Ir", "3a", 0, 0, 0], ["Ir", "6c", 0, 0, 0.261], ["In", "6c", 0, 0, 0.1298]], "relaxed_in": "r²SCAN", "starting_structure": "a guess, made by putting other elements into another crystal's structure, and relaxing or resizing it with learned potentials"}, "ground_state": {"method": "r²SCAN", "program": "dft", "energy_above_hull_meV_per_atom": 0, "magnetic_order": "none"}, "notes_on_the_results": {"notes": ["By Löwdin's projections in the DFT code, Ir1's d orbitals hold 8.03 electrons, and dxy + dx²−y² − (dxz + dyz)/2 − dz² is −0.05, with z along the axis of Vzz; Ir2's d orbitals hold 8.09 electrons, and dxy + dx²−y² − (dxz + dyz)/2 − dz² is +0.04, with z along the axis of Vzz. These counts move charge from anions to cations, so they compare only between sites with like neighbours, and to about 0.03 electron. A positive imbalance makes Vzz more positive, but uneven p orbitals, which aren't counted, often outweigh it.", "The gradient at Ir1 and Ir2 is less sure than the known error says.", "At Ti and In, a coarser mesh of k-points may change the gradient by up to a quarter, or by 0.04 × 10²¹ V/m² where it is small."]}, "run_times": {"this_property": ["r²SCAN single point with electric field gradients (7 atoms, 4,000 k-points): 39 s on 4 vCPUs (Intel Xeon).", "r²SCAN single point with electric field gradients on a coarser k-mesh as a check (7 atoms, 1,728 k-points): 64 s on 4 vCPUs (Intel Xeon).", "r²SCAN single point (7 atoms, 864 k-points): 18 s on 4 vCPUs (AMD EPYC).", "Together these used 8.1 vCPU-minutes."]}}